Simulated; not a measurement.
{"formula": "HfCo12B6", "space_group": "R-3m", "property": "plasma frequency and Fermi velocity", "method": {"name": "r²SCAN", "program": "The DFT code and BoltzTraP2 26.3.1", "known_error": "In our tests on 28 metals, its plasma frequencies missed the measured ones by 13% in the median and were mostly too high, most of all in the magnets Fe and FeSn, at 1.7 and 2.6 times the measured."}, "notes": ["BoltzTraP2 interpolated the bands from 358 irreducible k-points. The sums over the Fermi surface are at 300 K, without spin–orbit coupling. The plasma frequency is Drude's, unscreened. All electrons are taken to have one mean free path λ, which isn't calculated. Correlations that make electrons heavier are left out.", "These are the figures of the magnetic order that is given, and can change much with that order.", "The remaining notes are on the crystal's structure and ground state.", "r²SCAN puts the magnetic metals Cr, Fe and Co too low in energy beside many of their compounds, so one that has been made can seem unstable, most of all where that element is among its competing phases.", "r²SCAN can give a metal moments that are too large, or that the real one lacks, and can choose the wrong order."], "values": {"plasma_frequency_eV": 2.78, "rms_fermi_velocity_1e5_m_per_s": 2.14, "resistivity_times_mean_free_path_1e-16_ohm_m2": 16.1, "lowest_plasma_frequency_eV": 2.63, "highest_plasma_frequency_eV": 2.86, "resistivity_times_mean_free_path_along_best_axis_1e-16_ohm_m2": 16.0, "resistivity_times_mean_free_path_along_worst_axis_1e-16_ohm_m2": 16.2, "spin_polarisation_of_current_percent": 45}, "structure": {"cell": {"a": 9.284, "c": 7.247}, "sites": [["Hf", "3a", 0, 0, 0], ["Co", "18g", 0.3688, 0, 0.5], ["Co", "18h", 0.0888, 0.9112, 0.3604], ["B", "18h", 0.1521, 0.8479, 0.6145]], "relaxed_in": "r²SCAN", "starting_structure": "a calculated one from the Alexandria database"}, "ground_state": {"method": "r²SCAN", "program": "dft", "energy_above_hull_meV_per_atom": 109, "magnetic_order": "ferromagnetic"}, "notes_on_the_results": {"notes": ["The plasma frequency is 2.86 eV in the ab plane and 2.63 along c, with a root mean square of 2.78.", "The resistivity times λ is 16.2 × 10⁻¹⁶ Ω m² in the ab plane and 16.0 along c, with a harmonic mean of 16.1.", "The mean plasma frequency is 2.37 eV for the majority spin and 1.45 eV for the minority spin, which add in squares. In these sums the two spins have 0.23 and 0.38 states per eV and atom, with root-mean-square velocities of 2.98 and 1.41 × 10⁵ m/s. With one relaxation time, the current's spin polarisation is 45%, in favour of the majority spin."]}, "run_times": {"this_property": ["r²SCAN single point with band energies, 6 runs (19 atoms, 640 k-points, spin-polarised): from 46 s (bands at 55 k-points) to 1.7 min (bands at 320 k-points) on 16 vCPUs, summing to 7.5 min.", "BoltzTraP2, band interpolation and Boltzmann transport, 3 runs (19 atoms): from 6 s (23 bands, 358 irreducible k-points) to 7 s (23 bands, 146 irreducible k-points) on 4 vCPUs (Intel Xeon), summing to 20 s.", "Together these used 2.0 vCPU-hours."]}}